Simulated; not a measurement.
{"formula": "U2SbN2", "space_group": "I4/mmm", "property": "band gap", "method": {"name": "HSE06, without phonons or spin–orbit coupling", "program": "dft", "known_error": "In our tests HSE06 left no gap in two magnets that are measured to have one of about 1 eV or more."}, "notes": ["The calculation keeps the crystal's symmetry, so it could miss a gap that needs orbitals or charges to order, or atoms to pair.", "The remaining notes are on the crystal's structure and ground state.", "A partly filled 5f shell has several states in r²SCAN, and a calculation can end in one that is up to 0.1 eV per atom above the lowest, with another gap and another ranking of the magnetic orders. In our tests, r²SCAN's volumes for metals with moments on uranium ran from 4% too small to 7% too large. In our tests against measurement, r²SCAN bound U₂N₃ too strongly, by 0.12 to 0.15 eV per atom, though it had UN's formation energy right.", "DFT can miss strong correlation in the 5f bands of uranium, so the real states at the Fermi level may be quite different.", "r²SCAN can give a metal moments that are too large, or that the real one lacks, and can choose the wrong order."], "caution": "Some of these results are doubtful; see the notes after them.", "values": {"band_gap_eV": 0.0}, "structure": {"cell": {"a": 3.897, "c": 12.39}, "sites": [["U", "4e", 0, 0, 0.3419], ["Sb", "2a", 0, 0, 0], ["N", "4d", 0, 0.5, 0.25]], "relaxed_in": "r²SCAN", "starting_structure": "a measured one from the Crystallography Open Database"}, "ground_state": {"method": "r²SCAN", "program": "dft", "energy_above_hull_meV_per_atom": 0, "band_gap_eV": 0.0, "band_gap_with_spin_orbit_eV": 0.0, "magnetic_order": "ferromagnetic"}, "notes_on_the_results": {"notes": ["It isn't counted as a half-metal in HSE06: the minority spin has a gap of 0.82 eV, but the Fermi level lies at or beyond its lower edge.", "HSE06's state is the lower of two that were found with the d or f orbitals filled differently, by 42 meV per atom.", "The remaining notes are on the crystal's structure and ground state.", "The ground state's moments on uranium are the spins alone, without the orbital moments that spin–orbit coupling brings. The real moments on uranium, and their order, may be quite different, and in many such metals they vanish.", "A distortion to a lower symmetry strains the crystal by up to 0.8%, which is averaged out in the structure that is given.", "Spin–orbit coupling takes the ground state's density of states at the Fermi level from 0.47 to 0.67 per eV per atom. So large a change may come from a sharp peak, and is then unreliable."]}, "run_times": {"this_property": ["HSE06 single point with band energies, 2 runs (5 atoms, 147 k-points, bands at 12 k-points, spin-polarised): 3.4 to 7.9 min each on 16 vCPUs (AMD EPYC).", "PBEsol+U single point, 3 runs (5 atoms, 32 k-points, spin-polarised): 5 to 7 s each on 4 vCPUs (AMD EPYC), summing to 18 s.", "PBEsol+U search for the lowest filling of the orbitals (5 atoms, 32 k-points, spin-polarised, light settings): 72 s on 4 vCPUs (AMD EPYC).", "Together these used 3.1 vCPU-hours."]}}